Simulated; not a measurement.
{"step": "Sc(MeCp)3* → Sc(cyclo[C(CH2)CHCHCHCH])(MeCp)2* + H*", "abbreviations": {"MeCp": "methylcyclopentadienyl, C6H7"}, "face": "Al₃Sc(111)", "about": "Part of a network of reactions for the thermal atomic layer deposition of Al3Sc on itself. The slab was cut from the crystal at rev-vdW-DF2's lattice (a = 4.094 Å), and is 7.3 Å thick, with its lowest 50% of atoms held and Al and Sc outermost. In rev-vdW-DF2 it had the lowest surface energy of 9 endings of 5 low-index faces that aren't polar, each in its smallest cell, at chemical potentials midway between those of the film's equilibria with its two neighbouring solids. In rev-vdW-DF2's tests of this slab with Cl, CO and an adatom, a finer k-mesh than the energies' moved an energy of adsorption by up to 0.03 eV (2.3%), a wider cell (where the site was the same) by 0.04 eV (2.8%), and more held layers by 0.11 eV (7.6%), where the percentages are of those energies' mean size.", "method": "Plane-wave PAW DFT in our DFT code. rev-vdW-DF2 made the structures and vibrations, from starts that learned potentials proposed, and r²SCAN+rVV10, optB88-vdW and RPBE are single points on those structures. optB88-vdW is close kin to rev-vdW-DF2, so their agreement shows little, and RPBE has no dispersion, so it binds large fragments too weakly. A star marks what is adsorbed. Each fragment is alone in its cell on a clean face, where a film that grows is crowded and rough. Energies are electronic, with no zero-point energy unless they say so. The slab is Al84Sc28, with its lowest 56 atoms held, in a cell of 2.03 nm² by 27.5 Å, with a dipole correction. Its k-mesh is 2×2 shifted for structures and 2×2 shifted for energies, which are extrapolated from a Gaussian smearing of 0.2 eV. Each energy had a search for lower electronic states. rev-vdW-DF2's also tested for a magnet, and the other methods have spin only where it found one. Wavenumbers are with the slab held still, so by the reduced mass the stretch of a bond to one of its atoms is too low, by up to about half where that atom is much the lighter. Reactants and products are each at their lowest found, and apart, from runs that aren't among those timed here. For a metal complex that any cycle doses, a whole silane, H2, O2, O3 and N2O, that is only among the forms in which it lands from the gas. Free molecules and solids were relaxed in rev-vdW-DF2 too, in cells and meshes of their own, and each method has one cutoff for them and the slab. Atoms count as bonded within 1.22 times the sum of their covalent radii plus 0.1 Å, and hollows of different stacking aren't told apart.", "search": "The learned potential PET-MAD began 18 scans and 40 guesses with the bonds half made, and refined the lowest, which it also tried at 24 other places. Another learned potential climbed from 32 copies of the lowest tops. DFT tried 4 of the lowest paths, and a lower one may exist. Moves between sites and conformers are taken to be faster than the step. One calculator jumped between all these structures, which is the likely cause of any warning on its trajectory's energy.", "known_errors": ["Against 15 barriers of small molecules on Ru, Rh, Ir and NiAl, derived from measurements (three are those of functionals that match molecular beams, one of them RPBE), the mean absolute error was 0.41 eV (46% of the mean size) in rev-vdW-DF2, 0.50 (55%) in r²SCAN+rVV10, 0.35 (39%) in optB88-vdW and 0.16 (18%) in RPBE. On average rev-vdW-DF2 put the 7 from the gas 0.56 eV (77%) too low, the 5 splittings on the surface 0.29 eV (31%) too low and the 3 recombinations 0.28 eV (22%) too high. In rev-vdW-DF2, 29 differences between them of over 0.2 eV (0.87 on average) were 58% off, and 86% had the right sign. So rev-vdW-DF2 missed our pass mark (0.2 eV and 25%, with differences under 50% off and 85% right in sign). RPBE met it. Trends between faces are barely tested. No measured case had a halogen, a precursor or a large ligand, or was on Mo or a silicide.", "In all 26 whole reactions that were checked against tabulated enthalpies (of metal halides, carbonyls and RuO₄), all four methods put the way from the gaseous precursor to the film too far uphill, by a mean 1.6 to 1.9 eV a molecule (47% to 57% of the mean size). Their spread doesn't show this error, and how it's shared among the steps is unknown.", "A random 162 steps were searched again on PET-MAD alone, about three times as hard and from another seed. In rev-vdW-DF2 its top was over 0.1 eV lower (about 14% of a typical barrier) in 24, and that much higher in 11. Only 10 of the lower ones were converged saddles that lead to the products, and those were at most 0.5 eV lower.", "As a test of the program alone, VASP made r²SCAN+rVV10 single points on the same structures for 1099 steps of smaller fragments without spin. Its barriers differed from our DFT code's by a mean 0.004 eV (0.6% of their mean size), and by at most 0.03."], "outcome": "The top is a saddle that was converged on DFT's forces, with a negative curvature along its mode. DFT relaxations from its two sides gave the structures before and after it. Those could stop at 0.05 eV/Å, so either may be a shelf and no true minimum.", "top_above_the_reactants_eV": {"rev-vdW-DF2": 1.21, "r²SCAN+rVV10": 1.26, "optB88-vdW": 1.23, "RPBE": 1.27, "range": "0.06 eV, 5% of their mean size (0.05 eV without RPBE)"}, "top_above_the_free_molecule_eV": {"rev-vdW-DF2": -0.42, "r²SCAN+rVV10": -0.38, "optB88-vdW": -0.48, "RPBE": 1.13, "range": "1.61 eV, 267% of their mean size (0.10 eV without RPBE)", "signs": "differ, but only by RPBE's"}, "reaction_energy_eV": {"rev-vdW-DF2": -0.34, "r²SCAN+rVV10": -0.32, "optB88-vdW": -0.29, "RPBE": 0.68, "range": "1.02 eV, 250% of their mean size (0.05 eV without RPBE)", "signs": "differ, but only by RPBE's"}, "rates": {"about": "By transition-state theory, at kT/h over the highest in free energy of the top and the two sides, with no tunnelling, diffusion or count of equivalent paths. Where two fragments meet, a constant is per site, and is to be multiplied by both coverages. The adsorbate's atoms vibrate harmonically on a rigid slab, with imaginary modes and those under 50 cm⁻¹ raised to that, which understates the entropy of what is loosely bound.", "°C": [200, 300, 400], "forward": {"rev-vdW-DF2_zero_point_change_to_the_top_eV": -0.2, "rev-vdW-DF2_prefactor_over_the_top_at_300_°C_per_s": "8.8e+12", "log10_rate_constant_per_s": {"rev-vdW-DF2": [2.1, 4.1, 5.5], "r²SCAN+rVV10": [1.5, 3.6, 5.0], "optB88-vdW": [1.9, 3.9, 5.3], "RPBE": [1.4, 3.5, 5.0], "range": [0.7, 0.6, 0.5], "range_without_RPBE": [0.6, 0.5, 0.5]}}, "backward": {"rev-vdW-DF2_zero_point_change_to_the_top_eV": -0.02, "rev-vdW-DF2_prefactor_over_the_top_at_300_°C_per_s": "3.2e+14", "log10_rate_constant_per_s": {"rev-vdW-DF2": [-1.9, 1.0, 3.1], "r²SCAN+rVV10": [-2.2, 0.8, 2.9], "optB88-vdW": [-1.5, 1.4, 3.4], "RPBE": [8.3, 9.5, 10.3], "range": [10.5, 8.7, 7.4], "range_without_RPBE": [0.7, 0.6, 0.5]}}, "from_the_gas": {"about": "Of an ideal gas that is trapped at every collision, and then either leaves or takes this step, on 15 sites a nm².", "collisions_per_site_and_s_at_10_Pa": [4800.0, 4400.0, 4000.0], "log10_chance_per_collision": {"rev-vdW-DF2": [-0.4, -1.2, -1.8], "r²SCAN+rVV10": [-0.8, -1.6, -2.1], "optB88-vdW": [-0.2, -0.8, -1.4], "RPBE": [-16.8, -14.8, -13.4], "range": [16.6, 14.0, 12.0], "range_without_RPBE": [0.6, 0.8, 0.7]}}}, "in_rev-vdW-DF2": {"apart": {"Sc(MeCp)3*": "C to 1 Sc (×5)", "Sc(cyclo[C(CH2)CHCHCHCH])(MeCp)2*": "Sc to 3 Al and 1 Sc; C to 1 Al; C to 1 Sc (×10); H to 1 Sc", "H*": "H to 2 Al and 1 Sc"}, "along_the_path": {"before": {"eV_against_the_top_on_the_structures_mesh": -1.21, "parting_C15–H18_Å": 1.1, "bonded": "C to 1 Sc (×5)"}, "top": {"eV_against_the_top_on_the_structures_mesh": 0.0, "parting_C15–H18_Å": 1.68, "bonded": "C to 1 Sc (×2); H to 1 Al and 1 Sc"}, "after": {"eV_against_the_top_on_the_structures_mesh": -0.32, "parting_C15–H18_Å": 2.5, "bonded": "C to 1 Sc (×2); H to 2 Al and 1 Sc; C to 1 Al"}}, "at_the_top": {"bonds_to_the_slab_Å": {"C15–Sc(s)": [2.54], "H18–Al(s)": [1.88], "H18–Sc(s)": [1.96], "C19–Sc(s)": [2.5]}, "own_bonds_Å": {"Sc1–C6": 2.5, "C2–C6": 1.5, "Sc1–C7": 2.44, "C6–C7": 1.42, "Sc1–C9": 2.44, "C7–C9": 1.42, "Sc1–C11": 2.47, "C9–C11": 1.42, "Sc1–C13": 2.5, "C6–C13": 1.42, "C11–C13": 1.42, "C15–C19": 1.42, "C19–C20": 1.45, "C20–C22": 1.42, "Sc1–C24": 2.45, "C22–C24": 1.42, "Sc1–C26": 2.56, "C19–C26": 1.45, "C24–C26": 1.44, "Sc1–C32": 2.47, "C28–C32": 1.5, "Sc1–C33": 2.45, "C32–C33": 1.42, "Sc1–C35": 2.44, "C33–C35": 1.42, "Sc1–C37": 2.45, "C35–C37": 1.42, "Sc1–C39": 2.47, "C32–C39": 1.42, "C37–C39": 1.42}, "bader_charge_e": -0.85, "bader_charges_e": {"Sc1": 1.67, "C2": 0.03, "C6": -0.12, "C7": -0.17, "C9": -0.14, "C11": -0.17, "C13": -0.15, "C15": -0.15, "C19": -0.13, "C20": -0.2, "C22": -0.11, "C24": -0.24, "C26": -0.28, "C28": 0.03, "C32": -0.13, "C33": -0.15, "C35": -0.16, "C37": -0.16, "C39": -0.15}, "work_function_eV": {"clean": 4.43, "with_it": 3.43}, "d_band_centre_of_the_bonded_atoms_when_clean_eV": 1.96, "largest_move_of_a_slab_atom_Å": 0.29, "wavenumbers_cm-1": "783i 21 34 36 42 46 58 66 70 85 99 100 110 128 150 161 172 188 229 252 260 280 320 324 328 331 342 353 362 382 411 542 601 605 610 614 617 625 626 668 691 718 766 769 770 775 782 785 811 825 833 836 841 844 868 874 910 923 926 961 965 977 997 1010 1013 1013 1023 1027 1030 1041 1046 1054 1058 1061 1208 1224 1226 1232 1233 1234 1300 1312 1344 1347 1349 1367 1371 1373 1381 1385 1395 1398 1401 1425 1434 1449 1453 1458 1480 1483 2920 2939 2969 2984 2989 3010 3016 3056 3057 3083 3085 3096 3115 3118 3122 3123 3131 3141 3144 3155", "structure_Å": "Sc1 0.00 0.00 5.01; C2 -1.65 -3.02 4.11; H3 -2.53 -2.68 4.68; H4 -1.63 -4.12 4.18; H5 -1.82 -2.79 3.05; C6 -0.37 -2.45 4.63; C7 -0.02 -2.23 5.99; H8 -0.67 -2.44 6.85; C9 1.32 -1.77 6.06; H10 1.87 -1.53 6.96; C11 1.80 -1.66 4.73; H12 2.80 -1.33 4.43; C13 0.77 -2.08 3.85; H14 0.83 -2.13 2.76; C15 1.20 3.31 2.53; H16 0.92 4.33 2.78; H17 2.16 2.99 2.93; H18 2.01 3.75 1.13; C19 0.16 2.34 2.52; C20 -1.26 2.61 2.42; H21 -1.70 3.61 2.49; C22 -1.96 1.40 2.68; H23 -3.04 1.32 2.81; C24 -1.03 0.35 2.81; H25 -1.29 -0.71 2.70; C26 0.29 0.90 2.62; H27 1.23 0.36 2.58; C28 -2.94 0.69 6.73; H29 -3.46 0.67 5.76; H30 -3.50 1.38 7.39; H31 -3.01 -0.31 7.18; C32 -1.51 1.13 6.60; C33 -0.40 0.65 7.33; H34 -0.44 -0.12 8.10; C35 0.77 1.34 6.90; H36 1.77 1.19 7.27; C37 0.37 2.26 5.89; H38 1.03 2.94 5.35; C39 -1.03 2.13 5.71; H40 -1.63 2.70 5.01; Sc(s) 0.64 2.80 0.10; Al(s) 3.42 3.71 -0.10"}}, "notes": ["Sc(MeCp)3* is taken as it lands from the gas, with no full bond from its Sc to the slab. A form with one may be much lower, and may be the one in which it lands on another face.", "Whatever has over nine atoms other than H is in a wider cell than the rest. Each energy is taken against its own cell's clean slab."], "doubts": ["Some of these results are doubtful; see the notes after them."], "notes_on_the_results": {"doubts": ["Sc(cyclo[C(CH2)CHCHCHCH])(MeCp)2* is 0.13 eV higher in rev-vdW-DF2 in the lowest pose found with no bond past the usual limit.", "Sc(cyclo[C(CH2)CHCHCHCH])(MeCp)2* has a ring that lies on the slab, and holds its Sc by only one carbon, so it's well on the way to splitting."]}, "run_times": ["a search for a fragment's poses with the learned potential PET-MAD (152 atoms): 3,182 s on 16 vCPUs (AMD EPYC).", "a search for a step's saddles with the learned potential PET-MAD (152 atoms): 1,801 s on 16 vCPUs (AMD EPYC).", "rev-vdW-DF2 search for a saddle and its ends in our DFT code, with the learned potential PET-MAD choosing the steps, 2 runs (152 atoms): 978 to 2,560 s each on 16 vCPUs (AMD EPYC, Intel Xeon).", "rev-vdW-DF2 relaxation of a slab in our DFT code (112 atoms): 53 s on 16 vCPUs (AMD EPYC).", "rev-vdW-DF2 single point on a slab in our DFT code, with a search for lower electronic states, 3 runs (112 to 152 atoms): 47 to 405 s each on 16 vCPUs (AMD EPYC).", "r²SCAN+rVV10 single point on a slab in our DFT code, with a search for lower electronic states, 2 runs (112 to 152 atoms): 153 to 213 s each on 16 vCPUs (AMD EPYC).", "optB88-vdW single point on a slab in our DFT code, with a search for lower electronic states, 2 runs (112 to 152 atoms): 37 to 56 s each on 16 vCPUs (AMD EPYC).", "RPBE single point on a slab in our DFT code, with a search for lower electronic states, 2 runs (112 to 152 atoms): 37 to 38 s each on 16 vCPUs (AMD EPYC, Intel Xeon).", "searches for saddles and their ends with a learned potential, and not DFT (152 atoms): 25 s on one shared H100.", "rev-vdW-DF2 force constants of an adsorbate by finite differences in our DFT code, 7 runs (152 atoms): 735 to 1,670 s each on 16 vCPUs (AMD EPYC)."]}